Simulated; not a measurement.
{"formula": "Rb3CoF6", "space_group": "P-1", "property": "electric field gradients and quadrupole couplings", "method": {"name": "r²SCAN+U (U = 2.3 eV on Co)", "program": "dft", "known_error": "In our tests on 74 crystals, none a known magnet or with a U, 83 quadrupole couplings lay typically 10% from the measured ones, but small ones can be far off, and in four salts with nearly degenerate d orbitals Fe's Mössbauer splittings were mostly 1.6 to 3 times too large."}, "notes": ["The gradients are for atoms at rest. Vzz is the tensor's principal value of largest size. A coupling is the size of eQVzz/h, for the isotope's tabulated quadrupole moment Q (Stone, IAEA, INDC(NDS)-0833, 2021). A site's number counts its element's sites in the structure's order.", "The gradients are those of the magnetic state, whose order, uneven filling of the orbitals or slight distortion can give a site a gradient or an asymmetry that the structure's symmetry forbids. Where it makes a site's atoms differ, the largest is given. An NQR line leaves out the hyperfine field of that order, which would split it.", "The remaining notes are on the crystal's structure and ground state.", "In our tests on five chlorides and bromides, the gap in r²SCAN with a U was up to 1.5 eV too narrow. We have tested no fluoride, whose gap may be several eV too narrow.", "r²SCAN+U can choose the wrong magnetic order, or give one to a crystal that really has none."], "caution": "The crystal's structure or ground state is in some doubt; see the notes after the results.", "structure": {"cell": {"a": 6.128, "b": 6.237, "c": 6.475, "alpha": 61.3, "beta": 62.27, "gamma": 61.78}, "sites": [["Rb", "1a", 0, 0, 0], ["Rb", "2i", 0.255, 0.2381, 0.2652], ["Co", "1h", 0.5, 0.5, 0.5], ["F", "2i", 0.2257, 0.3588, 0.6507], ["F", "2i", 0.2808, 0.7593, 0.6641], ["F", "2i", 0.3793, 0.7335, 0.2168]], "relaxed_in": "r²SCAN+U (U = 2.3 eV on Co)", "starting_structure": "a calculated one from the Open Quantum Materials Database"}, "values": {"sites": {"Rb1": {"Vzz_1e21_V_per_m2": -2.81, "asymmetry": 0.75, "isotope": "87Rb", "quadrupole_coupling_size_MHz": 9.08, "highest_NQR_line_MHz": 4.95}, "Rb2": {"Vzz_1e21_V_per_m2": -2.54, "asymmetry": 0.4, "isotope": "87Rb", "quadrupole_coupling_size_MHz": 8.21, "highest_NQR_line_MHz": 4.21}, "Co": {"Vzz_1e21_V_per_m2": 23.2, "asymmetry": 0.12, "Vzz_axis": "at 37° to its shortest bond (to F)", "isotope": "59Co", "quadrupole_coupling_size_MHz": 235, "highest_NQR_line_MHz": 50.3}, "F1": {"Vzz_1e21_V_per_m2": 7.44, "asymmetry": 0.04}, "F2": {"Vzz_1e21_V_per_m2": 6.66, "asymmetry": 0.28}, "F3": {"Vzz_1e21_V_per_m2": 7.31, "asymmetry": 0.15}}}, "ground_state": {"method": "r²SCAN+U", "program": "dft", "energy_above_hull_meV_per_atom": 0, "magnetic_order": "antiferromagnetic", "kind_of_order_is_decided_in_this_method": false}, "notes_on_the_results": {"notes": ["By Löwdin's projections, Co's d orbitals hold 6.69 electrons, and dxy + dx²−y² − (dxz + dyz)/2 − dz² is +0.79, with z along the axis of Vzz. These counts move charge from anions to cations, so they compare only between sites with like neighbours, and to about 0.03 electron. A positive imbalance makes Vzz more positive, but uneven p orbitals, which aren't counted, often outweigh it.", "The remaining notes are on the crystal's structure and ground state.", "The magnetic order is undecided, since the lowest states are too close to rank with confidence.", "The gap depends on the order: in r²SCAN+U and on the same k-points, another state, with a net moment of 4.0 μB per formula unit, has a gap that is 0.06 eV narrower.", "The electrons with a U may settle in several states, and this is the lowest that a search found in this cell."]}, "run_times": {"this_property": ["r²SCAN+U single point with electric field gradients (20 atoms, 108 k-points, spin-polarised): 38 s on 16 vCPUs (Intel Xeon).", "r²SCAN+U single point (20 atoms, 108 k-points, spin-polarised): 51 s on 16 vCPUs (Intel Xeon).", "Together these used 24 vCPU-minutes."]}}